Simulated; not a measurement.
{"formula": "CsHg2InCl4", "space_group": "P1", "property": "relaxed structure and formation energy", "method": {"name": "r²SCAN+rVV10", "program": "our DFT code"}, "notes": ["DFT took every step of the relaxation. No distortion of lower symmetry was looked for, except any that an order of spins or orbitals brings, so the crystal may be unstable against one.", "The values with spin–orbit coupling rest on a further run, with no atom moved. All the others leave it out. In our tests on six compounds, our DFT code and VASP differed by 0.01 eV per atom on average in the coupling's effect on the formation energy.", "The hull is built from a list of measured and predicted phases of these elements, in the same method. Most of those were relaxed by a learned potential and then loosely by DFT, which in a few left the potential's cell as it was.", "A label such as Hg1 counts that element's sites, in the structure's order.", "The formation energy is relative to bcc Cs, solid Hg, fcc In and Cl₂ molecules.", "Our list of phases has no other structure of this formula, so none was compared.", "The gap of a halide in r²SCAN+rVV10 is typically 25 to 35% too narrow, by our tests."], "caution": "Some of these results are doubtful; see the notes after them.", "values": {"formation_energy_eV_per_atom": -1.242, "energy_above_hull_meV_per_atom": 134, "cohesive_energy_eV_per_atom": 2.51, "band_gap_eV": 2.49, "gap_is_direct": false, "least_direct_gap_eV": 2.68, "density_g_per_cm3": 5.13, "volume_Å3_per_atom": 32.0, "magnetic_order": "none", "formation_energy_with_spin_orbit_eV_per_atom": -1.221, "band_gap_with_spin_orbit_eV": 2.46, "least_direct_gap_with_spin_orbit_eV": 2.66, "dimensions_of_bonding": 3, "is_polar": true, "nearest_neighbours_Å": {"In–Cl": 2.37, "Hg–Hg": 3.35, "Cs–Cl": 3.54}, "neighbours": {"Cs": "8 Cl at 3.54 to 3.77 Å and 4 Hg at 3.83 to 4.04 Å", "Hg1 and Hg2": "2 Hg at 3.35 to 3.45 Å (132° apart) and 2 Cs at 3.83 to 4.04 Å", "In": "4 Cl (3 at 2.37 and 1 at 2.39 Å) [InCl₄ tetrahedron, angles 105 to 116°]", "Cl1, Cl2, Cl3 and Cl4": "1 In at 2.37 to 2.39 Å and 2 Cs at 3.54 to 3.77 Å"}, "lowest_mixture_of_other_formulas": [{"formula": "Cs3In2Cl9", "space_group": "R-3c", "share_of_atoms": 0.583, "formation_energy_eV_per_atom": -1.942, "structure_is_from": "the Materials Project"}, {"formula": "Hg", "share_of_atoms": 0.25}, {"formula": "InCl3", "space_group": "C2/m", "share_of_atoms": 0.167, "formation_energy_eV_per_atom": -1.461, "structure_is_by_analogy": true}], "energy_above_that_mixture_meV_per_atom": 134}, "structure": {"cell": {"a": 6.214, "b": 6.649, "c": 6.528, "alpha": 100.96, "beta": 101.24, "gamma": 97.21}, "sites": [["Cs", "1a", 0, 0, 0], ["Hg", "1a", 0.1387, 0.5961, 0.3316], ["Hg", "1a", 0.6757, 0.8081, 0.4154], ["In", "1a", 0.5166, 0.3927, 0.8202], ["Cl", "1a", 0.2536, 0.1324, 0.5622], ["Cl", "1a", 0.4319, 0.7347, 0.8704], ["Cl", "1a", 0.5551, 0.2713, 0.1447], ["Cl", "1a", 0.8746, 0.4277, 0.7417]], "relaxed_in": "r²SCAN+rVV10", "before_relaxation": {"source": "a calculated one from the Alexandria database", "space_group": "P1", "cell": {"a": 6.536, "b": 7.445, "c": 8.154, "alpha": 114.44, "beta": 108.58, "gamma": 91.55}, "sites": [["Cs", "1a", 0, 0, 0], ["Hg", "1a", 0.0332, 0.6725, 0.4163], ["Hg", "1a", 0.5534, 0.7532, 0.4704], ["In", "1a", 0.5196, 0.4065, 0.8246], ["Cl", "1a", 0.2551, 0.2219, 0.5058], ["Cl", "1a", 0.4788, 0.7502, 0.9681], ["Cl", "1a", 0.5008, 0.2498, 0.0254], ["Cl", "1a", 0.8884, 0.416, 0.8284]]}}, "notes_on_the_results": {"notes": ["The crystal's relaxation moved far from the starting structure.", "Started from a learned potential's guess instead, DFT relaxes the crystal into another form, which isn't clearly lower.", "No moments survive from a start with parallel spins.", "The band gap is indirect, from Γ to a point near k = (0.17, 0.33, 0). The least direct gap lies at a point near k = (0.08, 0.31, −0.08). Here k is in the reciprocal axes of the conventional cell."], "on_the_method": {"known_error": "On compounds with a large volume per atom in our tests, it missed measured formation enthalpies by 0.06 eV per atom and volumes by 1.7% on average. Its competing phases and elements may have used any of our builds. Put on one zero, their energies agreed within 0.13 meV per atom in nine of ten, but about one magnetic run in fifty ended in another state."}}, "run_times": {"relaxation_and_ground_state": ["The learned potential PET-MAD, first guess at the structure, which DFT may not use (8 atoms): 8 s on 4 vCPUs (Intel Xeon).", "Our DFT code, r²SCAN+rVV10 single point, 3 runs (8 atoms, 36 k-points): from 22 s to 43 s (spin-polarised) on 4 vCPUs (Intel Xeon), summing to 1.8 min.", "Our DFT code, r²SCAN+rVV10 single point (8 atoms, 168 k-points): 17 s on 16 vCPUs (Intel Xeon).", "Our DFT code, r²SCAN+rVV10 relaxation, 6 runs (8 atoms): from 9 s (36 k-points, 2 steps) to 47 s (150 k-points, 7 steps) on 16 vCPUs (Intel Xeon), summing to 2.1 min.", "Our DFT code, r²SCAN+rVV10 single point with band energies, 2 runs (8 atoms, 48 k-points): 15 s (bands at 155 k-points) and 18 s (bands at 59 k-points) on 16 vCPUs (Intel Xeon).", "Our DFT code, r²SCAN+rVV10 single point with band energies, 2 runs (8 atoms, 48 k-points, bands at 15 k-points): 29 to 30 s each on 4 vCPUs (Intel Xeon).", "Our DFT code, r²SCAN+rVV10+SOC single point with band energies (8 atoms, 36 k-points, bands at 15 k-points): 24 s on 16 vCPUs (Intel Xeon).", "Together these used 65 vCPU-minutes."]}}